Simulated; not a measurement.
{"formula": "EuTl2", "space_group": "P6_3/mmc", "property": "Raman spectrum", "method": {"name": "harmonic modes at Γ, from force constants by displacements in r²SCAN", "program": "The DFT code, with our own scripts for the modes and their symmetries", "known_error": "In our tests on 8 metals, half of 23 measured Raman lines were met within 2.1%, but three were 13 to 15% off."}, "notes": ["The lines' areas aren't calculated.", "The magnetic order has less symmetry than the atoms, and the modes are averaged over its domains, so any splitting that it causes is left out.", "Scattering by magnons is left out.", "The k-points can move a metal's low modes far: in our tests a denser mesh raised one by half in one metal, and made a large imaginary one real in another.", "The vibrations are calculated without spin–orbit coupling, which can shift them with such heavy atoms.", "The remaining notes are on the crystal's structure and ground state.", "r²SCAN puts Eu's filled 4f levels too high, which narrows the gap of a compound of divalent Eu or closes it, and its volume can be 5% too small.", "r²SCAN can choose the wrong magnetic order in a metal."], "caution": "Some of these results are doubtful; see the notes after them.", "structure": {"cell": {"a": 5.083, "c": 8.076}, "sites": [["Eu", "2b", 0, 0, 0.25], ["Tl", "4f", "1/3", "2/3", 0.0487]], "relaxed_in": "r²SCAN", "starting_structure": "a measured one from the Crystallography Open Database"}, "values": {"lines_allowed_by_symmetry": 4, "strongest_line_cm-1": null, "strongest_line_percent_of_area": null, "strongest_line_efficiency_1e-9_per_cm_per_sr": null, "total_efficiency_1e-9_per_cm_per_sr": null, "lines": [{"frequency_cm-1": 63, "symmetry": "E2g", "kinetic_energy_and_motion": "Eu 85%"}, {"frequency_cm-1": 81, "symmetry": "A1g", "kinetic_energy_and_motion": "Tl 100%"}, {"frequency_cm-1": 106, "symmetry": "E1g", "kinetic_energy_and_motion": "Tl 100%"}, {"frequency_cm-1": 110, "symmetry": "E2g", "kinetic_energy_and_motion": "Tl 85%"}], "optical_modes_by_where_symmetry_allows_them": {"Raman": "A1g + E1g + 2E2g", "infrared": "A2u + E1u", "neither Raman nor infrared": "2B1g + B2u + E2u"}}, "ground_state": {"method": "r²SCAN", "program": "dft", "energy_above_hull_meV_per_atom": 0, "magnetic_order": "antiferromagnetic"}, "notes_on_the_results": {"notes": ["In r²SCAN the crystal has no gap, so any laser would be in resonance.", "A separate calculation of its harmonic spectrum, by frozen waves, found no imaginary mode at its own wavevectors.", "The remaining notes are on the crystal's structure and ground state.", "Learned potentials relaxed some other structures of this formula and put them higher, and DFT didn't calculate them, so one may still be lower.", "Spin–orbit coupling takes the ground state's density of states at the Fermi level from 0.20 to 0.26 per eV per atom."]}, "run_times": {"this_property": ["r²SCAN finite-difference Γ-point phonons with their ground state (12 atoms, 240 k-points, spin-polarised): 22 min on 16 vCPUs (Intel Xeon)."]}}